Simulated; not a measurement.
{"formula": "CsSmTiS4", "space_group": "P2_1/m", "property": "Bader charges", "method": {"name": "r²SCAN+rVV10, with Bader's analysis of the density", "program": "our DFT code", "known_error": "In our tests on ten compounds of lanthanides with 4f in the core, our DFT code's charge on the lanthanide was 0.03 to 0.08 e higher than VASP's, and no other element's differed by more."}, "notes": ["A Bader charge is not an oxidation state: in a salt it's usually smaller, and in an alloy it also counts how the atoms share the space.", "Our own script averages the atoms' charges, and gives any maximum of the density on a bond between two like atoms of a non-metal or metalloid to those atoms.", "The remaining notes are on the crystal's structure and ground state.", "Sm is calculated as trivalent, with its 4f electrons held in the core, so their moment and levels are left out. Its PAW file is pslibrary's, regenerated with an added f projector that was set by agreement with VASP.", "Sm's empty 4f level may really lie below the conduction band, and narrow the gap.", "The gap in r²SCAN+rVV10 is usually too narrow, unless a real 4f level lies inside it."], "structure": {"cell": {"a": 6.624, "b": 6.739, "c": 9.445, "beta": 109.36}, "sites": [["Cs", "2e", 0.2312, 0.25, 0.4402], ["Sm", "2e", 0.2802, 0.25, 0.9549], ["Ti", "2e", 0.7207, 0.25, 0.8329], ["S", "2e", 0.9236, 0.25, 0.6852], ["S", "2e", 0.9345, 0.25, 0.0695], ["S", "4f", 0.487, 0.5052, 0.8009]], "relaxed_in": "r²SCAN+rVV10", "starting_structure": "a calculated one from the Alexandria database"}, "values": {"mean_charges_e": {"Cs": 0.84, "Sm": 1.96, "Ti": 1.77, "S": -1.14}, "mean_basin_volumes_Å3": {"Cs": 38.9, "Sm": 18.2, "Ti": 9.8, "S": 32.8}}, "ground_state": {"method": "r²SCAN+rVV10", "program": "our DFT code", "energy_above_hull_meV_per_atom": 21, "magnetic_order_without_4f_moments": "none"}, "run_times": {"this_property": ["Our DFT code, r²SCAN+rVV10 single point with Bader charges (14 atoms, 96 k-points): 20 s on 16 vCPUs (Intel Xeon)."]}}